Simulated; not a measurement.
{"material": "amorphous Si₈₆Ca₁₄ oxynitride with 59% N", "nominal_atomic_percent": {"Ca": 5.75, "N": 34.78, "O": 24.17, "Si": 35.3}, "how_its_cells_were_made": "The learned potential PET-MAD-S 1.6 cooled 6 melts of about 99 atoms (starting temperature 3700 to 4000 K) at 81 to 89 K/ps, with its pressure corrected to DFT's, to 45% of their starting temperature, and then to 300 K in a few ps. VASP, in r²SCAN+rVV10 without spin, then relaxed each glass's atoms and volume at 0 K. Springs kept the hot anions from pairing. So fast a quench leaves more disorder than a real glass has, and the composition may really crystallise or unmix.", "cell": "Number 3 of 6. One cell's values scatter about the glass's.", "atoms_in_the_cell": {"Ca": 6, "N": 34, "O": 23, "Si": 34}, "structure": {"method": "A learned potential's quench, last relaxed in r²SCAN+rVV10 by our DFT code.", "cubic_cell_side_angstrom": 10.504, "positions_angstrom": {"Ca": [[3.26, 6.69, 2.08], [8.06, 5.04, 4.16], [2.7, 7.11, 8.42], [6.19, 9.0, 1.22], [10.24, 9.22, 7.58], [6.78, 0.93, 8.61]], "N": [[9.62, 6.7, 5.3], [7.09, 3.77, 0.09], [10.23, 5.32, 7.59], [2.3, 4.77, 8.12], [10.12, 9.05, 3.66], [5.73, 3.21, 4.07], [9.39, 3.09, 4.39], [2.18, 1.14, 0.79], [4.97, 8.19, 3.26], [5.35, 0.45, 3.96], [1.77, 3.72, 0.26], [2.69, 1.99, 8.63], [5.44, 1.55, 10.44], [3.16, 2.78, 5.58], [5.42, 4.87, 1.52], [4.02, 2.66, 1.73], [10.09, 5.54, 0.03], [2.79, 9.7, 4.26], [3.67, 8.8, 7.01], [3.47, 4.86, 3.58], [7.51, 1.21, 4.79], [1.48, 3.0, 3.1], [10.35, 5.3, 2.98], [8.67, 7.06, 8.25], [0.16, 0.73, 9.05], [8.38, 9.49, 9.47], [6.86, 6.88, 10.44], [0.76, 2.75, 6.94], [4.04, 10.11, 1.67], [5.98, 8.39, 8.65], [1.31, 4.86, 5.33], [5.75, 7.26, 6.02], [8.74, 1.78, 7.15], [9.69, 3.15, 1.42]], "O": [[1.55, 7.12, 3.81], [1.18, 8.7, 5.74], [7.56, 5.33, 6.49], [5.48, 1.79, 6.44], [7.59, 7.76, 4.07], [6.17, 9.9, 6.58], [4.04, 7.13, 10.31], [5.42, 5.88, 8.31], [8.37, 1.38, 10.37], [5.14, 4.45, 6.33], [9.95, 3.24, 9.25], [9.61, 7.68, 1.47], [1.76, 8.81, 2.05], [2.04, 0.41, 6.63], [4.31, 3.94, 9.76], [7.93, 9.69, 2.12], [8.07, 5.6, 1.92], [2.32, 9.73, 9.91], [7.28, 2.07, 2.16], [8.71, 9.16, 6.08], [0.67, 7.58, 8.98], [5.99, 5.79, 3.89], [10.21, 10.18, 1.01]], "Si": [[5.05, 4.58, 3.18], [6.9, 5.34, 0.8], [8.77, 2.04, 5.5], [9.42, 9.19, 2.1], [1.33, 8.77, 3.9], [5.96, 5.74, 6.78], [10.32, 3.48, 3.04], [6.0, 7.38, 4.3], [8.98, 8.32, 4.8], [7.63, 8.05, 9.15], [2.79, 3.67, 9.27], [1.08, 4.46, 7.01], [2.29, 1.99, 6.89], [0.06, 3.88, 0.08], [4.85, 3.07, 5.59], [9.63, 6.09, 1.59], [1.83, 0.82, 9.57], [8.11, 2.64, 0.87], [6.49, 1.76, 3.51], [5.41, 6.99, 9.51], [4.22, 1.17, 0.96], [8.97, 6.14, 6.83], [5.28, 3.32, 0.43], [0.49, 6.04, 4.43], [4.27, 9.73, 3.38], [2.31, 2.75, 1.61], [6.13, 0.55, 5.51], [10.12, 2.14, 8.06], [2.4, 9.9, 1.07], [10.14, 6.37, 9.0], [2.59, 9.52, 5.98], [2.4, 3.87, 4.38], [9.4, 0.11, 10.17], [5.3, 8.59, 7.05]]}}, "density": {"method": "The volume that VASP's r²SCAN+rVV10 gave after the learned potential's quench.", "known_error": "It was 4% from the measured density (root mean square) in 45 oxide glasses and dense films.", "g_per_cm3": 2.92}, "thermal_conductivity": {"method": "Calculated by the harmonic theory of Allen and Feldman, in r²SCAN+rVV10 without spin, by our plane-wave PAW DFT code. That relaxed the cell's atoms again at its volume, to 0.003 eV/Å, and found its force constants by perturbation theory, at 500 eV and Γ. They were interpolated to 4×4×4 wavevectors, with the long-ranged forces of the Born charges. A mode's diffusivity sums its couplings to the others by the heat flux, and we gave that sum's delta function a Gaussian's standard deviation of 1.6 meV, which is four spacings of the lower half of the modes. The modes have Bose–Einstein statistics, and the structure is frozen at every temperature. Anharmonicity, the long free paths of sound waves, any electrons' heat and a film's interfaces are left out.", "known_error": "It usually reads low, and it failed its check on films. For about 55 bulk oxide glasses at room temperature, it gave a median 0.8 of the measured value, and 0.65 to 1.1 for eight in ten. About a quarter of those were measured as diffusivities, which we multiplied by our own heat capacities. For 19 oxide and nitride films the median was 0.8 too, but that range was 0.5 to 1.6, and it predicted the changes between one laboratory's films no better than assuming none. In–Zn and In–Ga–Zn oxides read 0.45 to 0.75, and no oxide of Hf or Zr could be checked. Other temperatures are nearly unchecked, and the cold values can be much lower still, as Si₃N₄'s was at 100 K.", "at_300_k_w_per_m_k": 1.15, "along_x_y_and_z_at_300_k_w_per_m_k": [1.11, 1.15, 1.19], "by_temperature_w_per_m_k": {"100 K": 0.458, "150 K": 0.714, "200 K": 0.904, "250 K": 1.05, "300 K": 1.15, "400 K": 1.29, "500 K": 1.38, "600 K": 1.44}}, "dielectric_response": {"method": "Perturbation theory in r²SCAN+rVV10 by our DFT code, on a shifted 2×2×2 mesh, with the ions' part from the harmonic modes at Γ. One soft mode can dominate that part in a cell.", "known_error": "These weren't themselves checked against measurements. In 356 oxide cells both constants were a median 2% above those of a method in VASP, whose static constant erred by about 25% against measured oxides. That one was 1.6 to 1.8 times too high for five of nine films with much La or Zr, and only 0.4 to 0.6 of the four highest measured constants, those of Nb₂O₅, SrTa₂O₆, LaLuO₃ and a bismuth borate.", "electronic_dielectric_constant": 3.43, "static_dielectric_constant": 8.53, "mean_born_charges_e": {"Ca": 2.43, "N": -2.31, "O": -1.96, "Si": 3.21}}, "run_times": ["r²SCAN+rVV10 relaxation, perturbation theory with a field and Allen–Feldman sums in our DFT code (97 atoms): 316 s on 16 vCPUs (AMD EPYC)."]}